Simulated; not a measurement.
{"material": "amorphous In₅₈Sn₃₀Ga₁₂ oxide", "family": "amorphous oxide semiconductors", "design": {"base": "In", "second": "Ga", "second_percent": 12, "third": "Sn", "third_percent": 30, "fourth": null, "fourth_percent": 0}, "nominal_atomic_percent": {"Ga": 4.53, "In": 21.89, "O": 62.26, "Sn": 11.32}, "method": "One cell of this glass, which learned potentials quenched from the melt and DFT then relaxed. One cell's values scatter about the glass's. Springs kept the hot anions from pairing. So fast a quench leaves more disorder than a real glass has, and the composition may really crystallise or unmix. VASP then calculated the cells in r²SCAN+rVV10 at one k-point, without spin. A cell counts as relaxed if no force is over 0.15 eV/Å. A learned potential proposes how the ions follow a strain or a field, and directions in which it slides are pinned. That can leave one cell's modulus a fifth too high. The moduli are Voigt's averages, an upper bound. Neighbours are counted within 1.32 times the cation's usual distance to its three nearest anions, and their means are over the cations. The mean bond length averages each kind of bond's median. The formation energy is from the elements' crystals and molecules, whose runs had their own cutoff and k-meshes, with no correction. The electrons' responses are plain r²SCAN's. ε∞ is from our DFT code, by perturbation theory on a 3×3×3 mesh, with the cells as VASP had relaxed them. The ions' part of κ is VASP's, with Born charges from a finite field at one k-point. The spectrum is VASP's, of independent electrons on a 3×3×3 mesh, with the empty bands raised by HSE06's shift. Tauc's line is fitted where α is 30,000 to 200,000 per cm, and no gap is given where it ends well below the cells' lowest transitions. The index is at 633 nm, from our DFT code's ε∞, with that spectrum's dispersion.", "check_against_measurements": {"summary": "Against measurements on dense films and bulk glasses of oxides and oxynitrides, this method's mean error, and its root-mean-square error in a change, were: density 1% low and 5% (45 cases); Young's modulus 18% low and 21% (29 cases); index 1% high and 3% (34 cases); dielectric constant κ 3% low and 37% (76 cases); Tauc gap 13% low and 23% (31 cases, and 1 with no value). Over amorphous materials of all sorts, they were 1% high and 2% for 50 bond lengths, and 1% high and 13% for 53 coordination numbers. No formation energy or thermal conductivity was compared. Those cases had ε∞ from VASP's finite field at one k-point, so the index and κ with our DFT code's ε∞ haven't been compared with measurements.", "properties": {"density": {"bar": "met", "least_change_taken_as_resolved": "12%"}, "Young's modulus": {"bar": "missed, with an error in a change of 21% (23% among films), against a bar of 11% and 64% for predicting no change", "least_change_taken_as_resolved": "26%"}, "refractive index": {"bar": "missed, with an error in a change of 4.1% among films, against a bar of 3.5% and 19% for predicting no change", "least_change_taken_as_resolved": "7%"}, "dielectric constant κ": {"bar": "missed, with an error in a change of 37% (45% among films), against a bar of 15% and 90% for predicting no change", "least_change_taken_as_resolved": "57%"}, "mean bond length": {"bar": "missed, with an error in a change of 2.7% among films, against a bar of 2% and 22% for predicting no change", "least_change_taken_as_resolved": "4%"}, "mean coordination number": {"bar": "missed, with an error in a change of 13% (15% among films), against a bar of 10% and 69% for predicting no change", "least_change_taken_as_resolved": "17%"}}}, "atoms_in_the_cell": {"Ga": 5, "In": 21, "O": 61, "Sn": 11}, "density_g_per_cm3": 6.68, "youngs_modulus_gpa": 116.221, "mean_coordination": 5.514, "mean_bond_length_angstrom": 2.093, "formation_energy_ev_per_atom": -1.807, "static_dielectric_constant": 15.403, "refractive_index": 2.156, "bulk_modulus_gpa": 116.467, "shear_modulus_gpa": 43.571, "electronic_dielectric_constant": 4.387, "hse06_gap_between_levels_at_gamma_ev": 2.382, "failures": [], "structure_from_the_learned_potential": {"cubic_cell_side_angstrom": 10.801, "positions_angstrom": {"Ga": [[6.008, 8.889, 5.437], [2.517, 0.94, 9.095], [2.621, 9.903, 1.508], [4.235, 6.191, 6.731], [1.075, 6.673, 7.296]], "In": [[9.514, 4.075, 6.859], [5.709, 0.309, 2.959], [9.678, 1.256, 8.391], [0.488, 8.264, 10.057], [0.041, 7.324, 4.587], [8.686, 7.303, 7.377], [6.325, 3.039, 7.248], [0.948, 9.796, 6.901], [8.547, 4.127, 10.196], [8.527, 0.469, 5.491], [8.449, 10.524, 0.465], [2.665, 5.813, 2.167], [3.506, 1.028, 5.767], [3.262, 2.477, 1.276], [0.423, 10.662, 3.468], [5.43, 7.98, 1.994], [2.298, 3.809, 7.001], [8.592, 2.434, 2.641], [0.458, 1.914, 0.433], [4.77, 5.112, 9.669], [3.099, 8.775, 4.476]], "O": [[2.727, 10.06, 8.056], [7.628, 0.908, 3.675], [8.268, 2.148, 6.746], [0.643, 6.521, 0.627], [5.062, 5.223, 5.337], [3.054, 5.565, 0.084], [4.46, 1.945, 2.923], [3.721, 7.367, 2.974], [5.161, 9.481, 9.673], [9.617, 10.064, 2.123], [2.75, 3.082, 4.871], [0.418, 3.525, 5.908], [6.686, 3.521, 9.289], [9.759, 3.242, 8.77], [8.405, 5.819, 0.912], [9.651, 9.337, 4.642], [9.318, 1.627, 0.769], [7.303, 8.627, 1.199], [7.352, 8.276, 8.681], [1.98, 2.984, 10.269], [1.762, 0.769, 1.716], [9.691, 4.156, 3.268], [4.513, 7.915, 5.907], [1.498, 8.071, 5.806], [7.472, 3.401, 1.112], [4.393, 4.678, 2.6], [10.188, 0.258, 6.715], [0.909, 4.981, 8.295], [7.594, 4.777, 6.487], [8.113, 0.239, 9.287], [4.921, 3.513, 0.369], [10.187, 6.189, 6.296], [8.599, 5.997, 9.081], [9.394, 7.039, 3.159], [6.587, 9.128, 3.64], [1.758, 3.646, 2.194], [4.389, 9.812, 1.939], [10.474, 1.748, 3.721], [1.969, 7.315, 8.846], [0.938, 5.765, 3.407], [7.399, 7.445, 5.646], [3.8, 1.111, 10.459], [1.618, 9.055, 2.893], [5.249, 2.237, 5.659], [5.698, 1.18, 8.384], [10.591, 8.236, 7.925], [0.663, 0.62, 9.502], [4.393, 4.302, 7.77], [2.344, 9.054, 10.717], [4.64, 10.297, 4.807], [2.606, 1.835, 7.488], [4.634, 6.891, 8.448], [6.564, 0.708, 0.904], [6.647, 6.455, 2.977], [6.997, 10.071, 6.48], [1.888, 10.652, 5.134], [6.746, 3.904, 3.679], [5.912, 6.327, 0.304], [10.482, 4.117, 0.455], [2.474, 5.784, 6.345], [9.397, 8.644, 10.588]], "Sn": [[0.796, 3.466, 3.966], [5.765, 1.878, 10.3], [1.285, 4.897, 10.217], [10.137, 5.589, 1.919], [4.677, 3.509, 4.217], [3.559, 8.51, 9.101], [7.837, 7.323, 10.448], [8.456, 8.774, 3.046], [6.939, 5.662, 4.809], [6.558, 10.128, 8.429], [6.273, 4.827, 1.765]]}}, "structure_relaxed_by_dft": {"cubic_cell_side_angstrom": 10.781, "positions_angstrom": {"Ga": [[5.999, 8.877, 5.43], [2.523, 0.936, 9.089], [2.605, 9.879, 1.511], [4.236, 6.167, 6.714], [1.075, 6.669, 7.26]], "In": [[9.514, 4.095, 6.887], [5.696, 0.305, 2.96], [9.659, 1.248, 8.386], [0.486, 8.258, 10.026], [0.055, 7.332, 4.562], [8.679, 7.309, 7.351], [6.325, 3.031, 7.228], [0.96, 9.791, 6.89], [8.532, 4.118, 10.179], [8.532, 0.485, 5.481], [8.433, 10.496, 0.472], [2.659, 5.811, 2.165], [3.502, 1.027, 5.764], [3.257, 2.48, 1.282], [0.425, 10.648, 3.461], [5.414, 7.963, 1.968], [2.287, 3.799, 6.99], [8.559, 2.428, 2.636], [0.45, 1.917, 0.429], [4.748, 5.097, 9.647], [3.099, 8.759, 4.469]], "O": [[2.758, 10.04, 8.029], [7.612, 0.898, 3.673], [8.262, 2.152, 6.747], [0.619, 6.52, 0.612], [5.08, 5.219, 5.316], [3.037, 5.565, 0.082], [4.45, 1.941, 2.922], [3.73, 7.345, 2.985], [5.157, 9.451, 9.68], [9.611, 10.031, 2.122], [2.743, 3.082, 4.856], [0.41, 3.515, 5.904], [6.683, 3.51, 9.264], [9.767, 3.228, 8.781], [8.384, 5.813, 0.91], [9.639, 9.317, 4.649], [9.292, 1.619, 0.768], [7.288, 8.615, 1.191], [7.337, 8.262, 8.66], [1.98, 2.984, 10.238], [1.742, 0.764, 1.721], [9.661, 4.152, 3.266], [4.5, 7.905, 5.916], [1.506, 8.063, 5.8], [7.451, 3.391, 1.099], [4.375, 4.658, 2.584], [10.181, 0.263, 6.708], [0.884, 4.977, 8.271], [7.591, 4.776, 6.476], [8.084, 0.245, 9.278], [4.904, 3.512, 0.357], [10.171, 6.187, 6.262], [8.606, 5.986, 9.051], [9.352, 7.014, 3.167], [6.567, 9.109, 3.626], [1.741, 3.635, 2.188], [4.374, 9.793, 1.942], [10.435, 1.745, 3.729], [1.967, 7.298, 8.819], [0.936, 5.758, 3.401], [7.394, 7.439, 5.625], [3.799, 1.102, 10.458], [1.596, 9.009, 2.894], [5.241, 2.231, 5.649], [5.669, 1.172, 8.363], [10.564, 8.24, 7.911], [0.666, 0.591, 9.495], [4.381, 4.286, 7.749], [2.346, 9.024, 10.697], [4.637, 10.281, 4.811], [2.597, 1.831, 7.479], [4.631, 6.871, 8.44], [6.553, 0.711, 0.914], [6.626, 6.442, 2.965], [7.002, 10.056, 6.472], [1.887, 10.644, 5.115], [6.746, 3.885, 3.665], [5.894, 6.322, 0.293], [10.46, 4.105, 0.466], [2.471, 5.763, 6.316], [9.378, 8.626, 10.569]], "Sn": [[0.782, 3.458, 3.964], [5.761, 1.873, 10.281], [1.268, 4.893, 10.193], [10.113, 5.586, 1.918], [4.671, 3.505, 4.213], [3.559, 8.485, 9.087], [7.821, 7.309, 10.419], [8.436, 8.758, 3.052], [6.962, 5.649, 4.789], [6.537, 10.108, 8.415], [6.256, 4.819, 1.755]]}}, "run_times": ["r²SCAN response to a field in our DFT code, 4 runs (98 to 101 atoms): 27 to 37 s each on one H100."]}